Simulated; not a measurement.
{"formula": "VRuRhGa", "space_group": "F-43m", "property": "Bader charges", "method": {"name": "r²SCAN, with Bader's analysis of the density", "program": "our DFT code", "known_error": "In our tests on over 100 crystals, our DFT code's and VASP's mean charges of an element differed by 0.01 e in the median, and by about 0.3 e at most, in perchlorates, where our DFT code's match a calculation with all the electrons."}, "notes": ["A Bader charge is not an oxidation state: in a salt it's usually smaller, and in an alloy it also counts how the atoms share the space.", "Our own script averages the atoms' charges, and gives any maximum of the density on a bond between two like atoms of a non-metal or metalloid to those atoms.", "Electrons between the atoms, as in an electride, count as an atom's unless the density has a maximum there.", "The remaining notes are on the crystal's structure and ground state.", "r²SCAN can give a metal moments that are too large, or that the real one lacks, and can choose the wrong order."], "structure": {"cell": {"a": 5.994}, "sites": [["V", "4a", 0, 0, 0], ["Ru", "4c", 0.25, 0.25, 0.25], ["Rh", "4d", 0.75, 0.75, 0.75], ["Ga", "4b", 0.5, 0.5, 0.5]], "relaxed_in": "r²SCAN", "starting_structure": "a calculated one from the Alexandria database"}, "values": {"mean_charges_e": {"V": 1.21, "Ru": -0.76, "Rh": -0.89, "Ga": 0.44}, "mean_basin_volumes_Å3": {"V": 9.2, "Ru": 16.8, "Rh": 16.7, "Ga": 11.2}}, "ground_state": {"method": "r²SCAN", "program": "our DFT code", "energy_above_hull_meV_per_atom": 49, "magnetic_order": "ferromagnetic"}, "run_times": {"this_property": ["Our DFT code, r²SCAN single point with Bader charges (4 atoms, 16×16×16 k-mesh, spin-polarised): 60 s on 4 vCPUs (AMD EPYC)."]}}